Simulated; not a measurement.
{"series": "Binding of L, with a charge of −2, to give Cu(I) with 2 × L, at a net charge of −3", "what_changes": "the ligand L", "about": "These values are gathered from the members' own records, and the series may have further members that aren't given here. A pair of members is compared in the methods that have both. The methods disagree on it if two put it in opposite orders, each by more than any stated margin, and it's otherwise too close to tell if one is within that margin. Signs are counted likewise. A percentage is null where the mean size is within the margin. Agreement between methods doesn't show that they're right.", "quantities": [{"quantity": "log₁₀ K of binding, with 12 outer waters", "methods_and_checks": ["Single points in def2-TZVPD and SMD water, with any CCSD(T) in a local approximation (DLPNO) and near its basis limit, on B3LYP-D4's structures and vibrations of the lowest forms that a learned potential proposed, at 25 °C. Any CCSD(T) has ωB97M-V's outer waters. All methods share their arrangements, which scatter by about 6 kJ/mol a solute, so small differences between members may be chance. Against 553 binding constants that were measured, or follow from measured constants, ωB97M-V's values with 12 outer waters were 2.5 powers of ten off on average (50% of their mean size), with a mean error of +1.8. The other methods' average misses were: PBE0-D3(BJ) 3.3, r²SCAN-D4 2.9, CCSD(T) 2.5 (on 131). Between like-charged cases that differ only in the ion or the ligand, the 2741 changes were off by 67% of their measured mean size, and 92% of the 1754 of a power of ten or more had the right sign. Within one oxidation state, the 2708 changes were off by 67% of their measured mean size, and 92% of the 1736 of a power of ten or more had the right sign. The check of ωB97M-V, whose marks were 2 powers of ten, 50% and 85%, was missed."], "members": [{"member": "malonate, as C₃H₂O₄²⁻", "note": "[Cu(C₃H₂O₄)(H₂O)₂]⁻ + C₃H₂O₄²⁻ ⇌ [Cu(C₃H₂O₄)₂(H₂O)]³⁻ + H₂O.", "ωB97M-V": -3.5, "PBE0-D3(BJ)": -2.8, "r²SCAN-D4": -3.0}, {"member": "oxalate, as C₂O₄²⁻", "note": "[Cu(C₂O₄)(H₂O)]⁻ + C₂O₄²⁻ ⇌ [Cu(C₂O₄)₂]³⁻ + H₂O.", "ωB97M-V": 0.2, "PBE0-D3(BJ)": -0.2, "r²SCAN-D4": 0.0}, {"member": "sulfate, as SO₄²⁻", "note": "[Cu(SO₄)(H₂O)₂]⁻ + SO₄²⁻ ⇌ [Cu(SO₄)₂]³⁻ + 2 H₂O.", "ωB97M-V": -3.0, "PBE0-D3(BJ)": -2.0, "r²SCAN-D4": -3.3}], "agreement": {"margin": 0.5, "all methods": {"on_each_member's_sign": {"agree": 2, "disagree": 0, "too_close_to_tell": 1}, "on_each_pair's_order": {"agree": 2, "disagree": 0, "too_close_to_tell": 1}}, "PBE0-D3(BJ) against ωB97M-V": {"on_each_member's_sign": {"agree": 2, "disagree": 0, "too_close_to_tell": 1}, "on_each_pair's_order": {"agree": 2, "disagree": 0, "too_close_to_tell": 1}, "mean_difference": 0.433, "mean_absolute_difference_as_percent_of_the_mean_size": 31.3, "mean_absolute_difference_in_changes_between_members_as_percent_of_their_mean_size": 37.8}, "r²SCAN-D4 against ωB97M-V": {"on_each_member's_sign": {"agree": 2, "disagree": 0, "too_close_to_tell": 1}, "on_each_pair's_order": {"agree": 2, "disagree": 0, "too_close_to_tell": 1}, "mean_difference": 0.0, "mean_absolute_difference_as_percent_of_the_mean_size": 14.9, "mean_absolute_difference_in_changes_between_members_as_percent_of_their_mean_size": 21.6}}}, {"quantity": "log₁₀ K of binding, with no outer waters", "methods_and_checks": ["Single points in def2-TZVPD and SMD water, with any CCSD(T) in a local approximation (DLPNO) and near its basis limit, on B3LYP-D4's structures and vibrations of the lowest forms that a learned potential proposed, at 25 °C. Each species' form was chosen by ωB97M-V, allowing for outer waters, and so needn't be its lowest without them, or in another method. Against 553 binding constants that were measured, or follow from measured constants, ωB97M-V's values with no outer waters were 9.3 powers of ten off on average (185% of their mean size), with a mean error of +9.3. The other methods' average misses were: PBE0-D3(BJ) 10.0, r²SCAN-D4 10.1, LC-ωPBE-D3(BJ) 10.4, CCSD(T) 9.1 (on 188). Between like-charged cases that differ only in the ion or the ligand, the 2741 changes were off by 121% of their measured mean size, and 93% of the 1754 of a power of ten or more had the right sign. Within one oxidation state, the 2708 changes were off by 120% of their measured mean size, and 93% of the 1736 of a power of ten or more had the right sign. The check of ωB97M-V, whose marks were 2 powers of ten, 50% and 85%, was missed."], "members": [{"member": "malonate, as C₃H₂O₄²⁻", "note": "[Cu(C₃H₂O₄)(H₂O)₂]⁻ + C₃H₂O₄²⁻ ⇌ [Cu(C₃H₂O₄)₂(H₂O)]³⁻ + H₂O.", "ωB97M-V": 3.2, "PBE0-D3(BJ)": 3.9, "r²SCAN-D4": 4.9, "LC-ωPBE-D3(BJ)": 3.8}, {"member": "oxalate, as C₂O₄²⁻", "note": "[Cu(C₂O₄)(H₂O)]⁻ + C₂O₄²⁻ ⇌ [Cu(C₂O₄)₂]³⁻ + H₂O.", "ωB97M-V": 2.5, "PBE0-D3(BJ)": 2.8, "r²SCAN-D4": 4.1, "LC-ωPBE-D3(BJ)": 2.6}, {"member": "sulfate, as SO₄²⁻", "note": "[Cu(SO₄)(H₂O)₃]⁻ + SO₄²⁻ ⇌ [Cu(SO₄)₂]³⁻ + 3 H₂O.", "ωB97M-V": 4.8, "PBE0-D3(BJ)": 5.0, "r²SCAN-D4": 5.0, "LC-ωPBE-D3(BJ)": 6.2}], "agreement": {"margin": 0.5, "all methods": {"on_each_member's_sign": {"agree": 3, "disagree": 0}, "on_each_pair's_order": {"agree": 2, "disagree": 0, "too_close_to_tell": 1}}, "PBE0-D3(BJ) against ωB97M-V": {"on_each_member's_sign": {"agree": 3, "disagree": 0}, "on_each_pair's_order": {"agree": 3, "disagree": 0}, "mean_difference": 0.4, "mean_absolute_difference_as_percent_of_the_mean_size": 11.4, "mean_absolute_difference_in_changes_between_members_as_percent_of_their_mean_size": 21.7}, "r²SCAN-D4 against ωB97M-V": {"on_each_member's_sign": {"agree": 3, "disagree": 0}, "on_each_pair's_order": {"agree": 2, "disagree": 0, "too_close_to_tell": 1}, "mean_difference": 1.17, "mean_absolute_difference_as_percent_of_the_mean_size": 33.3, "mean_absolute_difference_in_changes_between_members_as_percent_of_their_mean_size": 65.2}, "LC-ωPBE-D3(BJ) against ωB97M-V": {"on_each_member's_sign": {"agree": 3, "disagree": 0}, "on_each_pair's_order": {"agree": 3, "disagree": 0}, "mean_difference": 0.7, "mean_absolute_difference_as_percent_of_the_mean_size": 20.0, "mean_absolute_difference_in_changes_between_members_as_percent_of_their_mean_size": 56.5}}}, {"quantity": "the product's shortest bond from the centre to that ligand, in Å", "methods_and_checks": ["B3LYP-D4 in C-PCM water, with no outer waters. Each species' form was chosen by ωB97M-V, allowing for outer waters, and so needn't be its lowest without them, or in another method."], "members": [{"member": "malonate, as C₃H₂O₄²⁻", "note": "In [Cu(C₃H₂O₄)₂(H₂O)]³⁻.", "B3LYP-D4": 1.913}, {"member": "oxalate, as C₂O₄²⁻", "note": "In [Cu(C₂O₄)₂]³⁻.", "B3LYP-D4": 1.914}, {"member": "sulfate, as SO₄²⁻", "note": "In [Cu(SO₄)₂]³⁻.", "B3LYP-D4": 1.875}]}]}